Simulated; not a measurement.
{"formula": "Mg4FeO5", "space_group": "P-1", "property": "band gap and magnetic moments under pressure", "method": {"name": "r²SCAN+U (U = 2.5 eV on Fe), from cells of slightly less and more volume with the shape and atoms relaxed, at 0 K", "program": "dft", "known_error": "In our tests of r²SCAN on nine mostly stiff crystals without moments, the gap's dE/d ln V was on average 1.0 eV from the measured one and its dE/dP 7 meV per GPa, though a soft crystal's error per GPa can be many times that, and those tests say nothing of a magnet's slopes."}, "notes": ["The remaining notes are on the crystal's structure and ground state.", "The crystal's structure is within 0.1 Å of space group C2/m.", "In our tests on oxides, the gap in r²SCAN with a U missed measured ones by 0.5 eV on average, and was about as often too wide as too narrow.", "r²SCAN+U can choose the wrong magnetic order, or give one to a crystal that really has none.", "With a U, an order of the d orbitals can distort a crystal far more than it really does."], "caution": "Some of these results are doubtful; see the notes after them.", "values": {"gap_slope_with_pressure_meV_per_GPa": null, "gap_slope_with_log_volume_eV": null, "least_direct_gap_slope_with_log_volume_eV": null, "log_moment_slope_with_log_volume": null, "hydrostatic_bulk_modulus_GPa": null}, "structure": {"cell": {"a": 3, "b": 5.154, "c": 12.431, "alpha": 95.15, "beta": 96.93, "gamma": 90.11}, "sites": [["Mg", "2i", 0.0495, 0.3542, 0.0986], ["Mg", "2i", 0.1489, 0.0621, 0.2961], ["Mg", "2i", 0.3513, 0.4374, 0.7043], ["Mg", "2i", 0.4505, 0.1456, 0.9014], ["Fe", "2i", 0.2488, 0.7478, 0.5001], ["O", "1a", 0, 0, 0], ["O", "1e", 0.5, 0.5, 0], ["O", "2i", 0.099, 0.7088, 0.1972], ["O", "2i", 0.1967, 0.4193, 0.3918], ["O", "2i", 0.3036, 0.0806, 0.6074], ["O", "2i", 0.4009, 0.7913, 0.8028]], "relaxed_in": "r²SCAN+U (U = 2.5 eV on Fe)", "starting_structure": "a calculated one from the Materials Project"}, "ground_state": {"method": "r²SCAN+U", "program": "dft", "energy_above_hull_meV_per_atom": 9, "band_gap_eV": 2.43, "magnetic_order": "antiferromagnetic"}, "notes_on_the_results": {"notes": ["Under pressure the cell's shape doesn't follow smoothly, so the numbers that follow may be far off, and don't count as results. With 2% less and more volume (steps of 0.02 in ln V), and the shape and atoms relaxed, in the same magnetic order, the pressure changes by +3.17 and −3.18 GPa, which is a bulk modulus of 159 GPa. Each 1% of volume changes a by 0.41%, b by 0.29% and c by 0.35%, and the angles too. The r²SCAN+U gap changes by −80 meV when squeezed and by +95 meV when stretched. Those make no single slope. The squeezed side alone gives a dE/d ln V of 4.00 eV and the stretched side 4.73, and neither counts as a result. The least direct gap changes by −80 meV when squeezed and by +95 meV when stretched. Those make no single slope. The squeezed side alone gives a dE/d ln V of 4.00 eV and the stretched side 4.73, and neither counts as a result. The integral of the spin density's size, which is 0.39 μB per atom, changes by +0.17% when squeezed and by +0.01% when stretched, so d ln m/d ln V is −0.04.", "The remaining notes are on the crystal's structure and ground state.", "The crystal's relaxation began in space group C2/m with 10 atoms in the primitive cell, and didn't keep that symmetry.", "The lowest calculated mixture of competing phases rests on the fitted energy of Fe, with which that metal's compounds are usually off by 0.1 eV for each of its atoms, and seldom by over 0.3. Alloys and other metal-rich compounds of Fe are left out in r²SCAN+U, and one of them might lower the mixture."]}, "run_times": {"this_property": ["r²SCAN+U relaxation in a fixed cell, 11 runs (40 atoms, 120 k-points, spin-polarised): from 90 s (1 step) to 7.1 min (6 steps) on 16 vCPUs (AMD EPYC), summing to 42 min.", "r²SCAN+U single point with band energies, 3 runs (40 atoms, 120 k-points, bands at 43 k-points, spin-polarised): 50 to 96 s each on 16 vCPUs (AMD EPYC), summing to 3.8 min.", "Together these used 12 vCPU-hours."]}}